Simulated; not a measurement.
{"formula": "SbSeI", "space_group": "Pnma", "property": "the optical frequencies, with the atoms that move in each", "method": {"name": "lattice dynamics at Γ, starting from the crystal as relaxed in r²SCAN", "program": "our DFT code", "run_in": "r²SCAN", "as_run": ["Our DFT code calculated the vibrations at Γ by perturbation theory in r²SCAN, for the relaxed crystal."], "in_general": "The harmonic frequencies at the zone centre of the primitive cell are calculated in the ground state's own method and magnetic order, for a metal or an insulator. They leave out the longitudinal shift, anharmonicity and the rest of the zone, so they can't show that a crystal is stable. Against 15 or more crystals' measurements, r²SCAN's and HSE06's highest frequency was typically 2 or 3% off, more if soft. Our DFT code gives the force constants, or VASP the forces on displaced atoms, from which our own scripts take them. The scripts impose the crystal's symmetry and the acoustic sum rule, and find the modes."}, "notes": ["Our DFT code calculated the vibrations at Γ by perturbation theory in r²SCAN, for the relaxed crystal."], "caution": "Some of these results are doubtful; see the notes after them.", "structure": {"cell": {"a": 9.069, "b": 4.172, "c": 10.745}, "sites": [["Sb", "4c", 0.1058, 0.25, 0.1296], ["Se", "4c", 0.3376, 0.25, 0.4591], ["I", "4c", 0.0204, 0.25, 0.6792]], "relaxed_in": "r²SCAN", "starting_structure": "a measured one from the Crystallography Open Database"}, "values": {"lowest_optical_vibration_at_Γ_in_cm⁻¹": 18, "highest_vibration_at_Γ_without_the_longitudinal_shift_in_cm⁻¹": 222}, "notes_on_the_results": {"notes": ["Optical vibrations at Γ in cm⁻¹, each with the element that has the largest share of its kinetic energy: 18 (67% Sb), 26 (45% I), 29 (56% Sb), 35 (70% I), 37 (70% I), 42 (56% Sb), 42 (100% Sb), 44 (72% I), 48 (97% Sb), 53 (92% I), 60 (68% I), 62 (63% I), 65 (57% I), 66 (97% I), 68 (96% I), 95 (46% Sb), 101 (56% I), 102 (51% Sb), 105 (59% I), 117 (36% Sb), 120 (78% Se), 120 (75% Se), 124 (47% Se), 131 (96% Se), 133 (96% Se), 165 (60% Se), 174 (60% Se), 177 (56% Se), 179 (54% Sb), 212 (70% Se), 216 (70% Se), 220 (58% Se), 222 (59% Se). In a polar crystal these are the transverse frequencies.", "The lowest frequency is too near zero to tell whether the crystal would distort, since for such a vibration a real one under 20 cm⁻¹ can't be told from an imaginary one.", "Each element's frequency in cm⁻¹, if one of its atoms moved in every primitive cell, all in step, with the other atoms held, as a root mean square over sites and directions: Sb 114, Se 149 and I 69. The root mean square of all the frequencies at Γ, with the three acoustic ones as zero, is 115 cm⁻¹."], "on_the_method": {"caveats": ["The lowest frequency is too near zero to tell whether the crystal would distort, since for such a vibration a real one under 20 cm⁻¹ can't be told from an imaginary one."]}}, "run_times": {"this_calculation": ["Our DFT code, r²SCAN DFPT Γ-point phonons with their ground state (12 atoms, 40 k-points): 3.3 min on 16 vCPUs (AMD EPYC)."]}}